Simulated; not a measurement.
{"formula": "Ti4CuO2", "space_group": "Cmcm", "property": "electric field gradients and quadrupole couplings", "method": {"name": "r²SCAN", "program": "dft", "known_error": "In our tests on 74 crystals, 83 quadrupole couplings of various elements lay typically 10% from the measured ones, and within 25% four times in five, though small ones can be far off."}, "notes": ["The gradients are for atoms at rest. Vzz is the tensor's principal value of largest size. A coupling is the size of eQVzz/h, for the isotope's tabulated quadrupole moment Q (Stone, IAEA, INDC(NDS)-0833, 2021). A site's number counts its element's sites in the structure's order.", "The remaining notes are on the crystal's structure and ground state.", "r²SCAN binds monovalent Cu in oxides too weakly against divalent Cu and the metal, by about 0.1 eV for each Cu atom in our test against measurement. So it makes Cu₂O unstable against CuO and Cu, though the real one is stable."], "caution": "Some of these results are doubtful; see the notes after them.", "values": {"sites": {"Ti1": {"Vzz_1e21_V_per_m2": -3.46, "asymmetry": 0.09, "isotope": "49Ti", "quadrupole_coupling_size_MHz": 20.6, "highest_NQR_line_MHz": 4.42}, "Ti2": {"Vzz_1e21_V_per_m2": -2.17, "asymmetry": 0.16, "isotope": "49Ti", "quadrupole_coupling_size_MHz": 12.9, "highest_NQR_line_MHz": 2.76}, "Ti3": {"Vzz_1e21_V_per_m2": -2.31, "asymmetry": 0.47, "isotope": "49Ti", "quadrupole_coupling_size_MHz": 13.8, "highest_NQR_line_MHz": 2.89}, "Cu": {"Vzz_1e21_V_per_m2": 2.76, "asymmetry": 0.75, "Vzz_axis": "along a", "isotope": "63Cu", "quadrupole_coupling_size_MHz": 14.7, "highest_NQR_line_MHz": 8.0}, "O": {"Vzz_1e21_V_per_m2": 1.69, "asymmetry": 0.34, "isotope": "17O", "quadrupole_coupling_size_MHz": 1.05, "highest_NQR_line_MHz": 0.307}}}, "structure": {"cell": {"a": 3.124, "b": 10.209, "c": 10.506}, "sites": [["Ti", "4a", 0, 0, 0], ["Ti", "4c", 0, 0.4233, 0.25], ["Ti", "8f", 0, 0.2602, 0.606], ["Cu", "4c", 0, 0.1136, 0.25], ["O", "8f", 0, 0.3718, 0.0617]], "relaxed_in": "r²SCAN", "starting_structure": "a calculated one from the Alexandria database"}, "ground_state": {"method": "r²SCAN", "program": "dft", "energy_above_hull_meV_per_atom": 50, "magnetic_order": "none"}, "notes_on_the_results": {"notes": ["By Löwdin's projections, Cu's d orbitals hold 9.61 electrons, and dxy + dx²−y² − (dxz + dyz)/2 − dz² is −0.01, with z along the axis of Vzz. These counts move charge from anions to cations, so they compare only between sites with like neighbours, and to about 0.03 electron. A positive imbalance makes Vzz more positive, but uneven p orbitals, which aren't counted, often outweigh it.", "At Ti1, Ti2, Ti3 and O, a coarser mesh of k-points may change the gradient by up to a quarter, or by 0.04 × 10²¹ V/m² where it is small."]}, "run_times": {"this_property": ["r²SCAN single point with electric field gradients, 2 runs (14 atoms): 14 s (576 k-points) and 27 s (1,176 k-points) on 16 vCPUs (AMD EPYC).", "r²SCAN single point (14 atoms, 576 k-points): 20 s on 16 vCPUs (AMD EPYC).", "Together these used 16 vCPU-minutes."]}}